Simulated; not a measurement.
{"formula": "Sr2BiVO6", "space_group": "Cmc2_1", "property": "elastic stiffness", "method": {"name": "r²SCAN, from the stresses under strains of about 1% with the atoms relaxed, at 0 K", "program": "dft", "known_error": "In our tests of r²SCAN on semiconductors and insulators without moments, the bulk modulus was typically 6% from the measured one (167 crystals), and the shear modulus 4%, mostly too high (57)."}, "notes": ["The constants are the independent ones, in Voigt's notation, with x along a and y in the plane of a and b.", "The first three moduli are a polycrystal's, as Hill's means of Reuss's and Voigt's bounds, and they give the sound speeds and the Debye temperature. The hydrostatic bulk modulus is a single crystal's, in the limit of zero pressure. The minimum conductivity is Cahill's estimate of what vibrations alone would carry in the same solid fully disordered, at high temperature, and isn't the crystal's.", "An elastically stable crystal can still have unstable vibrations.", "The values leave out spin–orbit coupling.", "The remaining notes are on the crystal's structure and ground state.", "With spin–orbit coupling a gap in r²SCAN is usually too narrow, so it needn't be nearer the real one than the gap without."], "structure": {"cell": {"a": 9.411, "b": 12.299, "c": 5.716}, "sites": [["Sr", "8b", 0.1968, 0.1094, 0], ["Bi", "4a", 0, 0.4164, 0.0179], ["V", "4a", 0, 0.1846, 0.4513], ["O", "4a", 0, 0.0552, 0.336], ["O", "4a", 0, 0.1874, 0.7507], ["O", "8b", 0.1431, 0.4951, 0.7572], ["O", "8b", 0.1475, 0.2456, 0.3352]], "relaxed_in": "r²SCAN", "starting_structure": "a calculated one from the Open Quantum Materials Database"}, "values": {"bulk_modulus_GPa": 58.4, "shear_modulus_GPa": 25.9, "young_modulus_GPa": 67.8, "poisson_ratio": 0.31, "elastically_stable": true, "elastic_constants_GPa": {"C11": 118, "C12": 24.7, "C13": 50.7, "C22": 68.4, "C23": 40.3, "C33": 152, "C44": 28.9, "C55": 26.6, "C66": 12.4}, "density_g_per_cm3": 5.33, "hydrostatic_bulk_modulus_GPa": 53.5, "bulk_modulus_bounds_GPa": [53.5, 63.4], "shear_modulus_bounds_GPa": [23.4, 28.5], "universal_anisotropy_index": 1.3, "bulk_over_shear_modulus": 2.25, "young_moduli_along_x_y_z_GPa": [99.3, 56.5, 117], "linear_compressibilities_along_x_y_z_per_TPa": [5.27, 11.7, 1.72], "longitudinal_sound_speed_km_per_s": 4.18, "transverse_sound_speed_km_per_s": 2.21, "mean_sound_speed_km_per_s": 2.47, "debye_temperature_K": 288, "minimum_lattice_thermal_conductivity_W_per_m_K": 0.74}, "ground_state": {"method": "r²SCAN", "program": "dft", "energy_above_hull_meV_per_atom": 0, "magnetic_order": "none"}, "notes_on_the_results": {"notes": ["The remaining notes are on the crystal's structure and ground state.", "Without spin–orbit coupling, a wide gap in r²SCAN of an oxide of Bi is typically within about 10% of the measured edge of absorption."]}, "run_times": {"this_property": ["r²SCAN relaxation in a fixed cell for the elastic constants, 7 runs (20 atoms, 54 k-points): from 18 s (4 steps) to 30 s (5 steps) on 16 vCPUs (AMD EPYC), summing to 3.1 min."]}}